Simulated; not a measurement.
{"formula": "Sr2SnSeS3", "space_group": "Ama2", "property": "Seebeck coefficient against doping and temperature", "of": {"carriers": "holes"}, "method": {"name": "Boltzmann equation at a constant relaxation time, on HSE06's bands with spin–orbit coupling, as our own script fitted them to its levels and r²SCAN's", "program": "The DFT code and BoltzTraP2 26.3.1", "known_error": "In our only tests with gaps over 1 eV in r²SCAN, on three oxides and TiCoSb, whose gaps reach 2.2 eV, it fell short of all 14 measured coefficients, typically by a third. Our checks add no k-points between the lines that a note describes, so a value can occasionally be off by several times what they show, above all where many bands cross near an edge, as in a supercell."}, "notes": ["Each mass is that of one parabolic band with as many holes and the same conductivity or Seebeck coefficient.", "The values without an axis are for grains of all orientations side by side.", "While one sign of carrier conducts, the coefficient depends on how the relaxation time changes with energy, and not on its length. The second set of values has scattering in proportion to the density of states, which in doped crystals missed measurements by more, nearly always falling short, and sometimes had the wrong sign.", "The highest power factor is sought among the dopings of 10¹⁷ to 10²¹ per cm³ that give the coefficient the carriers' own sign, and leave the Fermi level within 0.5 eV of the gap.", "Doping only moves the Fermi level in the static crystal's bands, which is crude at 10²¹ per cm³. Phonon drag and polarons are left out, and whether the crystal can be so doped or so heated isn't calculated.", "The remaining notes are on the crystal's structure and ground state.", "The gap in r²SCAN+rVV10 is typically 20 to 30% too narrow, by our tests."], "values": {"net_doping_per_cm3": [1e+18, 1e+19, 1e+20, 1e+21], "seebeck_coefficient_microvolt_per_K": {"300 K": [582, 385, 198, 66], "600 K": [679, 481, 286, 110], "900 K": [727, 529, 331, 142]}, "seebeck_coefficient_with_scattering_by_density_of_states_microvolt_per_K": {"300 K": [524, 327, 139, 1], "600 K": [610, 412, 217, 44], "900 K": [664, 466, 269, 83]}, "seebeck_coefficient_by_axis_microvolt_per_K": {"a": {"300 K": [582, 384, 197, 61], "600 K": [674, 476, 281, 102], "900 K": [718, 520, 322, 130]}, "b": {"300 K": [576, 379, 192, 66], "600 K": [682, 484, 290, 125], "900 K": [743, 545, 348, 166]}, "c": {"300 K": [590, 393, 208, 81], "600 K": [694, 496, 301, 121], "900 K": [741, 543, 346, 155]}}, "conductivity_over_relaxation_time_1e18_per_ohm_m_s": {"300 K": [0.017, 0.17, 1.6, 12], "600 K": [0.013, 0.13, 1.2, 9.2], "900 K": [0.0091, 0.091, 0.89, 7.1]}, "conductivity_over_relaxation_time_by_axis_1e18_per_ohm_m_s": {"a": {"300 K": [0.034, 0.34, 3.3, 23], "600 K": [0.025, 0.25, 2.4, 17], "900 K": [0.017, 0.17, 1.7, 13]}, "b": {"300 K": [0.007, 0.07, 0.67, 4.5], "600 K": [0.0051, 0.051, 0.49, 3.7], "900 K": [0.0038, 0.038, 0.37, 3.1]}, "c": {"300 K": [0.0098, 0.098, 0.96, 8.3], "600 K": [0.0081, 0.081, 0.79, 6.5], "900 K": [0.0062, 0.062, 0.61, 5.1]}}, "fermi_level_below_the_valence_band_top_eV": {"300 K": [-0.11, -0.05, 0.02, 0.14], "600 K": [-0.29, -0.17, -0.04, 0.11], "900 K": [-0.49, -0.32, -0.13, 0.07]}, "conductivity_mass_in_electron_masses": {"300 K": [1.7, 1.7, 1.7, 2.4], "600 K": [2.2, 2.2, 2.3, 3.0], "900 K": [3.1, 3.1, 3.2, 4.0]}, "seebeck_mass_in_electron_masses": {"300 K": [2.0, 2.0, 2.0, 2.3], "600 K": [2.1, 2.1, 2.1, 2.0], "900 K": [2.0, 2.0, 2.0, 1.9]}, "highest_power_factor_over_relaxation_time_1e10_W_per_m_K2_s": {"300 K": 7.3, "600 K": 14, "900 K": 16}, "doping_at_that_power_factor_per_cm3": {"300 K": 3e+20, "600 K": 4e+20, "900 K": 6e+20}, "seebeck_coefficient_at_that_power_factor_microvolt_per_K": {"300 K": 130, "600 K": 174, "900 K": 188}, "gap_of_these_bands_eV": 3.18}, "structure": {"cell": {"a": 9.982, "b": 10.459, "c": 7.426}, "sites": [["Sr", "4a", 0, 0, 0], ["Sr", "4b", 0.25, 0.1976, 0.4287], ["Sn", "4b", 0.25, 0.2711, 0.9441], ["Se", "4b", 0.25, 0.0567, 0.7784], ["S", "4b", 0.25, 0.4383, 0.7232], ["S", "8c", 0.0549, 0.2684, 0.1337]], "relaxed_in": "r²SCAN+rVV10", "starting_structure": "a calculated one, made by putting other elements into a structure from the Materials Project or the Crystallography Open Database and relaxing it with the learned potential PET-OMat"}, "ground_state": {"method": "r²SCAN+rVV10", "program": "dft", "energy_above_hull_meV_per_atom": 42, "magnetic_order": "none"}, "notes_on_the_results": {"notes": ["The bands are r²SCAN's, corrected by a fit to HSE06's own levels at 37 k-points. Near the edges the fit misses a point that is left out of it by about 3 meV, on average.", "The bands have a gap of 3.18 eV, against a gap of 2.65 eV in r²SCAN with spin–orbit coupling.", "Within 0.3 eV of their top, the valence bands have maxima at the zone-boundary point k = (0, 1, 0) (one valley), at Γ (one valley, 0.11 eV lower), at Γ (one valley, 0.18 eV lower) and at the zone-boundary point k = (0.5, 0, 0) (one valley, in one spin–orbit branch, 0.20 eV lower). Here k is in the reciprocal axes of the conventional cell. Valleys with a barrier of under 15 meV between them count as one. Where the coupling parts the spins, a valley that is named for a point may lie beside it. Where two bands cross, the interpolation can make the crossing look like a valley.", "The sums count the calculated bands' states within 1.2 eV of the band edges, with BoltzTraP2's limit on the Fermi function's argument (fd._FD_XMAX) set to 60. For the second set, our script finds the mean squared velocity at each energy in bins of 0.005 meV, on up to eight randomly shifted k-meshes.", "BoltzTraP2 interpolated the bands from 371 k-points that symmetry leaves distinct, and misses further points near the edges by about 1 meV. The crystal's lattice planes lie up to 10.0 Å apart, so each k-point near a band edge was put on a line of 12 across the zone, at right angles to those planes. As a check, the sums were repeated with lines of half as many, and with a Fourier series that is smoother from one line to the next, each time with other random shifts. That changes the given tables of Seebeck coefficients and conductivities by 2% or less, with a coefficient's size taken as at least 86 μV/K and at most 500."]}, "run_times": {"this_property": ["r²SCAN single point, 2 runs (14 atoms): 14 s (32 k-points) and 28 s (96 k-points) on 4 vCPUs (AMD EPYC).", "r²SCAN single point with band energies (14 atoms, 32 k-points, bands at 54 k-points): 18 s on 16 vCPUs (AMD EPYC).", "r²SCAN single point with band energies (14 atoms, 32 k-points, bands at 18 k-points): 25 s on 4 vCPUs (AMD EPYC).", "r²SCAN+SOC single point with band energies, 5 runs (14 atoms, 32 k-points): from 22 s (bands at 7 k-points) to 2.8 min (bands at 92 k-points) on 16 vCPUs, summing to 4.8 min.", "Gaussian-process model of a hybrid's correction to the bands, 3 runs: 1 to 2 s each on 4 vCPUs (AMD EPYC), summing to 4 s.", "HSE06+SOC single point with band energies, 3 runs (14 atoms, 16 k-points, light settings): from 85 s (bands at 9 k-points) to 1.8 min (bands at 12 k-points) on 32 vCPUs (AMD EPYC), summing to 4.8 min.", "r²SCAN+SOC single point with band energies, 3 runs (14 atoms, 32 k-points): from 2.4 min (bands at 80 k-points) to 2.9 min (bands at 81 k-points) on 16 vCPUs (Intel Xeon), summing to 8.2 min.", "BoltzTraP2, band interpolation and Boltzmann transport, 3 runs (14 atoms, 24 bands): from 16 s (292 irreducible k-points) to 18 s (371 irreducible k-points) on 4 vCPUs (AMD EPYC), summing to 51 s.", "BoltzTraP2, band interpolation and search for valleys (14 atoms, 24 bands, 135 irreducible k-points): 2 s on 4 vCPUs (AMD EPYC).", "Together these used 6.2 vCPU-hours."]}}